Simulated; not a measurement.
{"formula": "Hf3N4", "space_group": "C2/m", "property": "dielectric response", "method": {"name": "r²SCAN perturbation theory, at 0 K", "program": "dft", "known_error": "In our tests against measurements, in r²SCAN, electronic permittivities over 5, in transition metals' compounds, were typically 16% too high (12 crystals), and static ones over 40 were from 6 to 130% too high, the largest worst (8, mostly measured at room temperature)."}, "notes": ["In our tests on crystals that have gaps under 1.5 eV and no Pb or Bi, the electronic permittivity was up to 40% off.", "The indices and the reflectance, at normal incidence, hold well below the gap and above the vibrations, and the polarisability is by Clausius and Mossotti's relation. A single permittivity is a mean over directions, and the single index and the reflectance follow from the mean electronic permittivity. The principal indices are listed lowest first, and the birefringence is their spread.", "Tensors have x along a and y in the plane of a and b, and a Born tensor is that of the atom at its site's listed position, with a row for each direction of the field. An element's sites are numbered in the structure's order.", "The listed frequencies are harmonic, at Γ and transverse, with each degenerate set given once. Stability away from Γ wasn't calculated.", "The values leave out spin–orbit coupling.", "The remaining notes are on the crystal's structure and ground state.", "The gap in r²SCAN is typically 20 to 30% too narrow, by our tests."], "caution": "Some of these results are doubtful; see the notes after them.", "values": {"static_permittivity": 42.9, "electronic_permittivity": 8.54, "ionic_permittivity": 34.3, "refractive_index": 2.92, "principal_refractive_indices": [2.786, 2.91, 3.066], "birefringence": 0.28, "reflectance_below_the_gap": 0.24, "electronic_polarisability_Å3_per_formula_unit": 15.7, "static_permittivity_tensor": [[33.2, 0, -0.8], [0, 64.1, 0], [-0.8, 0, 31.3]], "electronic_permittivity_tensor": [[7.89, 0, -0.27], [0, 9.4, 0], [-0.27, 0, 8.34]], "born_charges_e": [{"site": "Hf1", "mean": 5.81, "tensor": [[6.93, 0, 1.43], [0, 6.03, 0], [1.36, 0, 4.46]]}, {"site": "Hf2", "mean": 5.06, "tensor": [[3.68, 0, -0.87], [0, 5.81, 0], [-0.73, 0, 5.68]]}, {"site": "N1", "mean": -3.93, "tensor": [[-3.03, 0, -0.6], [0, -3.94, 0], [-0.57, 0, -4.82]]}, {"site": "N2", "mean": -4.03, "tensor": [[-4.12, 0, 0.75], [0, -4.89, 0], [0.62, 0, -3.08]]}], "infrared_active_frequencies_cm-1": [84, 145, 219, 257, 331, 356, 495, 525, 671], "permittivity_that_each_adds": [1.94, 1.69, 3.06, 16.2, 4.68, 5.8, 0.08, 0.64, 0.23], "other_optical_frequencies_cm-1": [120, 126, 243, 435, 476, 491, 538, 600, 769], "highest_polar_longitudinal_frequency_cm-1": 762}, "measured": ["Measured on Hf3N4 (amorphous): static permittivity 30 (film, grown by atomic layer deposition)."], "structure": {"cell": {"a": 10.579, "b": 3.201, "c": 5.631, "beta": 105.48}, "sites": [["Hf", "2a", 0, 0, 0], ["Hf", "4i", 0.2272, 0, 0.7262], ["N", "4i", 0.1547, 0, 0.3401], ["N", "4i", 0.3799, 0, 0.1098]], "relaxed_in": "r²SCAN", "starting_structure": "a calculated one from the Open Quantum Materials Database"}, "ground_state": {"method": "r²SCAN", "program": "dft", "energy_above_hull_meV_per_atom": 0, "magnetic_order": "none"}, "notes_on_the_results": {"notes": ["The k-mesh may be coarse for the vibrations. It wasn't refined further, since a small error in their forces would change the static permittivity by under 4%.", "The least direct gap is only 1.33 eV in r²SCAN, whose gaps are usually too narrow, so the electronic permittivity and the figures that follow from it may be too large. In our tests r²SCAN's ε∞ was 7% above measurement in GaAs, but 29% in Cu₂O, whose band edge has d states.", "Of the 34.3 that the ions add to the mean permittivity, 16.2 comes from the vibration at 257 cm⁻¹ (kinetic energy 90% N), 5.80 from that at 356 cm⁻¹ (85% N and 15% Hf) and 4.68 from that at 331 cm⁻¹ (85% N and 15% Hf). The lowest vibration that adds 0.1 or more is at 84 cm⁻¹ (99% Hf), and adds 1.94. The polar vibrations' mean frequency, weighted by what each adds and taken over inverse squares, is 213 cm⁻¹.", "The lowest optical vibration's kinetic energy is 99% Hf, and the highest one's 100% N.", "The structure's symmetry forbids piezoelectricity."]}, "run_times": {"this_property": ["r²SCAN DFPT Γ-point phonons, permittivity and Born charges with their ground state (7 atoms, 240 k-points, further k-points of its own for the field's response): 59 s on 16 vCPUs (AMD EPYC)."]}}